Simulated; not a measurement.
{"formula": "EuNi9Si2", "space_group": "I4_1/amd", "property": "orbital make-up of the electronic states", "method": {"name": "r²SCAN, with Löwdin's projections of the states", "program": "our DFT code", "known_error": "In our tests on 61 crystals, our DFT code and VASP agreed within 0.05 eV on a centre and 1 point on a share nine times in ten, but another choice of orbitals often changes a share by 10 to 60% of itself, and typically moves a centre by 0.1 eV, or by 0.3 for an early metal's d and 0.7 for a metal's p."}, "notes": ["Our DFT code projects the states on free atoms' orbitals, made orthogonal by Löwdin's method, and our own script averages over energy, so counts and shares are approximate.", "A shell's centre is the mean energy of the middle 80% of its filled states, over all its element's atoms, and its marks are the means around their 10% and 90% points. Its count includes its share of the bonds, so a formally empty shell has one too.", "Energies are from the Fermi level, and states are counted down to −12 eV, or −17 for Eu 5d and Si 3p. A shell may have gaps between its marks, so its centre is a mean and needn't be a level. Weight in a distant band can pull a mark far out, and the centre too.", "Densities of states are of both spins, and are converged to about 5%, except beside narrow peaks and in dips. Those at the Fermi level are averaged over about 0.1 eV, so beside a steep edge they take in its tail.", "The rest of the states lies in shells that aren't named, such as most elements' outer s, or in no orbital, as between the atoms. Most metals' empty p shells aren't projected on, so their neighbours' counts and shares take in part of that weight.", "The d shell of Eu is wide enough to take in part of the neighbours' states, so its weight in the filled states and at the Fermi level can be too high.", "These states are calculated without spin–orbit coupling, which would split Eu 4f.", "The remaining notes are on the crystal's structure and ground state.", "r²SCAN puts Eu's filled 4f levels too high, which narrows the gap of a compound of divalent Eu or closes it, and its volume can be 5% too small. It also binds trivalent Eu too weakly, by about 0.6 eV for each Eu atom beyond its usual error, in our test against measurement.", "r²SCAN can choose the wrong magnetic order in a metal."], "caution": "The crystal's structure or ground state is in some doubt; see the notes after the results.", "structure": {"origin_choice": 2, "cell": {"a": 9.721, "c": 6.156}, "sites": [["Eu", "4a", 0, 0.75, 0.125], ["Ni", "4b", 0, 0.25, 0.375], ["Ni", "32i", 0.1248, 0.0465, 0.1883], ["Si", "8d", 0, 0, 0.5]], "relaxed_in": "r²SCAN", "starting_structure": "a calculated one from the Materials Project"}, "values": {"filled_shells": {"Eu 5d": {"electrons_per_atom": 2.2, "centre_eV": -3.04, "lower_mark_eV": -7.2, "upper_mark_eV": -0.8}, "Eu 4f": {"electrons_per_atom": 6.7, "centre_eV": -0.4, "lower_mark_eV": -0.8, "upper_mark_eV": -0.1}, "Ni 3d": {"electrons_per_atom": 8.9, "centre_eV": -1.97, "lower_mark_eV": -3.8, "upper_mark_eV": -0.5}, "Si 3p": {"electrons_per_atom": 3.0, "centre_eV": -4.76, "lower_mark_eV": -6.8, "upper_mark_eV": -1.9}}, "states_at_the_fermi_level_per_eV_per_atom": 1.08, "mean_states_per_eV_per_atom_in_ranges_from_the_fermi_level": {"−1.5 to 0 eV": 2.23, "−0.3 to 0 eV": 1.82, "0 to 0.3 eV": 0.61, "0 to 1.5 eV": 0.53}, "shares_at_the_fermi_level_percent": {"Ni 3d": 61, "Eu 4f": 27, "Si 3p": 3, "Eu 5d": 2, "the rest": 8}, "states_at_the_fermi_level_per_eV_per_atom_of_its_element": {"Eu 5d": 0.25, "Eu 4f": 3.48, "Ni 3d": 0.88, "Si 3p": 0.18}}, "ground_state": {"method": "r²SCAN", "program": "our DFT code", "energy_above_hull_meV_per_atom": 0, "magnetic_order": "ferromagnetic", "kind_of_order_is_decided_in_this_method": false}, "notes_on_the_results": {"notes": ["Within 1.5 eV of the Fermi level the density of states, per eV and atom and averaged over about 0.1 eV, is highest (3.00) at −0.50 eV. Within 1.5 eV of the Fermi level it is lowest (0.40) at +0.30 eV.", "The remaining notes are on the crystal's structure and ground state.", "The magnetic order is undecided, since the lowest states are too close to rank with confidence."]}, "run_times": {"this_property": ["Our DFT code, r²SCAN single point with density of states (24 atoms, 7×7×7 k-mesh, 13×13×13 k-mesh for the density of states, spin-polarised): 6.7 min on 16 vCPUs (Intel Xeon)."]}}